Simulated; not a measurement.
{"formula": "CaCr2F12", "space_group": "P-1", "property": "electric field gradients and quadrupole couplings", "method": {"name": "r²SCAN+U+rVV10 (U = 1 eV on Cr)", "program": "dft", "known_error": "In our tests on 74 crystals, none a known magnet or with a U, 83 quadrupole couplings lay typically 10% from the measured ones, but small ones can be far off, and in four salts with nearly degenerate d orbitals Fe's Mössbauer splittings were mostly 1.6 to 3 times too large."}, "notes": ["The gradients are for atoms at rest. Vzz is the tensor's principal value of largest size. A coupling is the size of eQVzz/h, for the isotope's tabulated quadrupole moment Q (Stone, IAEA, INDC(NDS)-0833, 2021). A site's number counts its element's sites in the structure's order.", "The gradients are those of the magnetic state, whose order, uneven filling of the orbitals or slight distortion can give a site a gradient or an asymmetry that the structure's symmetry forbids. Where it makes a site's atoms differ, the largest is given. An NQR line leaves out the hyperfine field of that order, which would split it.", "The remaining notes are on the crystal's structure and ground state.", "In our tests on five chlorides and bromides, the gap in r²SCAN with a U was up to 1.5 eV too narrow. We have tested no fluoride, whose gap may be several eV too narrow.", "r²SCAN+U+rVV10 can choose the wrong magnetic order, or give one to a crystal that really has none."], "caution": "Some of these results are doubtful; see the notes after them.", "values": {"sites": {"Ca": {"Vzz_1e21_V_per_m2": -1.55, "asymmetry": 0.95, "Vzz_axis": "at 36° to its shortest bond (to F)", "isotope": "43Ca", "quadrupole_coupling_size_MHz": 1.53, "highest_NQR_line_MHz": 0.297}, "Cr": {"Vzz_1e21_V_per_m2": 10.2, "asymmetry": 0.64, "isotope": "53Cr", "quadrupole_coupling_size_MHz": 36.9, "highest_NQR_line_MHz": 19.7}, "F1": {"Vzz_1e21_V_per_m2": 11.1, "asymmetry": 0.04}, "F2": {"Vzz_1e21_V_per_m2": -10.7, "asymmetry": 0.88}, "F3": {"Vzz_1e21_V_per_m2": 11.0, "asymmetry": 0.16}, "F4": {"Vzz_1e21_V_per_m2": 9.87, "asymmetry": 0.46}, "F5": {"Vzz_1e21_V_per_m2": 9.5, "asymmetry": 0.71}, "F6": {"Vzz_1e21_V_per_m2": 10.4, "asymmetry": 0.22}}}, "structure": {"cell": {"a": 4.861, "b": 5.341, "c": 8.671, "alpha": 74.8, "beta": 90.55, "gamma": 64.96}, "sites": [["Ca", "1a", 0, 0, 0], ["Cr", "2i", 0.2441, 0.5215, 0.7241], ["F", "2i", 0.0161, 0.2752, 0.1542], ["F", "2i", -0.0031, 0.7358, 0.549], ["F", "2i", 0.0424, 0.2988, 0.7719], ["F", "2i", 0.4161, 0.7449, 0.7138], ["F", "2i", 0.4871, 0.2878, 0.6303], ["F", "2i", 0.5042, 0.718, 0.0821]], "relaxed_in": "r²SCAN+U+rVV10 (U = 1 eV on Cr)", "starting_structure": "a calculated one from the Materials Project"}, "ground_state": {"method": "r²SCAN+U+rVV10", "program": "dft", "energy_above_hull_meV_per_atom": 0, "magnetic_order": "ferromagnetic", "kind_of_order_is_decided_in_this_method": false}, "notes_on_the_results": {"notes": ["Where the asymmetry is near 1, Vzz's sign and axis say little.", "The remaining notes are on the crystal's structure and ground state.", "The magnetic order is undecided, since the lowest states are too close to rank with confidence.", "The electrons with a U may settle in several states, and this is the lowest that a search found in this cell."]}, "run_times": {"this_property": ["r²SCAN+U+rVV10 single point with electric field gradients (15 atoms, 224 k-points, spin-polarised): 37 s on 16 vCPUs (AMD EPYC)."]}}